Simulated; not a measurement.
{"material": "amorphous Ta₈₀Hf₂₀ oxide", "family": "amorphous high-κ oxides", "design": {"base": "Ta", "second": "Hf", "second_percent": 20, "third": null, "third_percent": 0, "fourth": null, "fourth_percent": 0, "nitrogen": 0}, "nominal_atomic_percent": {"Hf": 5.88, "O": 70.59, "Ta": 23.53}, "method": "One cell of this glass, which learned potentials quenched from the melt and DFT then relaxed. One cell's values scatter about the glass's. Springs kept the hot anions from pairing. So fast a quench leaves more disorder than a real glass has, and the composition may really crystallise or unmix. VASP then calculated the cells in r²SCAN+rVV10 at one k-point, without spin. A cell counts as relaxed if no force is over 0.15 eV/Å. A learned potential proposes how the ions follow a strain or a field, and directions in which it slides are pinned. That can leave one cell's modulus a fifth too high. The moduli are Voigt's averages, an upper bound. Neighbours are counted within 1.32 times the cation's usual distance to its three nearest anions, and their means are over the cations. The mean bond length averages each kind of bond's median. The formation energy is from the elements' crystals and molecules, whose runs had their own cutoff and k-meshes, with no correction. The electrons' responses are plain r²SCAN's. The spectrum is of independent electrons on a finer mesh, with the empty bands raised by HSE06's shift. Tauc's line is fitted where α is 30,000 to 200,000 per cm, and no gap is given where it ends well below the cells' lowest transitions. The index is at 633 nm, from ε∞ in a finite field, with that spectrum's dispersion.", "check_against_measurements": {"summary": "Against measurements on dense films and bulk glasses of oxides and oxynitrides, this method's mean error, and its root-mean-square error in a change, were: density 1% low and 5% (45 cases); Young's modulus 18% low and 21% (29 cases); index 1% high and 3% (34 cases); dielectric constant κ 3% low and 37% (76 cases); Tauc gap 13% low and 23% (31 cases, and 1 with no value). Over amorphous materials of all sorts, they were 1% high and 2% for 50 bond lengths, and 1% high and 13% for 53 coordination numbers. No formation energy or thermal conductivity was compared.", "properties": {"density": {"bar": "met", "least_change_taken_as_resolved": "12%"}, "Young's modulus": {"bar": "missed, with an error in a change of 21% (23% among films), against a bar of 11% and 64% for predicting no change", "least_change_taken_as_resolved": "26%"}, "refractive index": {"bar": "missed, with an error in a change of 4.1% among films, against a bar of 3.5% and 19% for predicting no change", "least_change_taken_as_resolved": "7%"}, "dielectric constant κ": {"bar": "missed, with an error in a change of 37% (45% among films), against a bar of 15% and 90% for predicting no change", "least_change_taken_as_resolved": "57%"}, "Tauc gap": {"bar": "missed, with an error in a change of 23%, against a bar of 9% and 39% for predicting no change", "least_change_taken_as_resolved": "26%"}, "mean bond length": {"bar": "missed, with an error in a change of 2.7% among films, against a bar of 2% and 22% for predicting no change", "least_change_taken_as_resolved": "4%"}, "mean coordination number": {"bar": "missed, with an error in a change of 13% (15% among films), against a bar of 10% and 69% for predicting no change", "least_change_taken_as_resolved": "17%"}}}, "atoms_in_the_cell": {"Hf": 6, "O": 72, "Ta": 24}, "density_g_per_cm3": 7.707, "youngs_modulus_gpa": 96.802, "mean_coordination": 5.6, "mean_bond_length_angstrom": 1.969, "formation_energy_ev_per_atom": -3.138, "static_dielectric_constant": 15.845, "refractive_index": 2.072, "tauc_gap_ev": 4.909, "bulk_modulus_gpa": 69.835, "shear_modulus_gpa": 38.142, "electronic_dielectric_constant": 4.129, "hse06_gap_between_levels_at_gamma_ev": 4.861, "failures": [], "structure_from_the_learned_potential": {"cubic_cell_side_angstrom": 11.247, "positions_angstrom": {"Hf": [[0.938, 4.025, 2.314], [11.027, 5.084, 6.922], [0.434, 7.113, 0.671], [2.325, 6.295, 4.409], [8.368, 7.573, 9.789], [9.378, 1.107, 9.467]], "O": [[3.593, 9.895, 4.065], [10.318, 1.083, 1.902], [6.283, 10.914, 1.311], [4.08, 9.25, 10.259], [2.483, 4.046, 1.051], [4.957, 3.438, 4.848], [0.801, 6.004, 2.574], [0.665, 8.572, 10.503], [5.427, 0.546, 7.187], [3.007, 7.79, 5.665], [3.62, 3.998, 9.857], [5.68, 8.689, 2.522], [1.185, 8.136, 4.021], [5.312, 1.897, 10.716], [6.394, 5.325, 6.319], [8.849, 11.214, 11.037], [9.965, 6.479, 10.896], [1.736, 1.55, 7.729], [4.334, 6.449, 10.387], [4.494, 1.082, 3.124], [4.377, 2.819, 7.399], [4.805, 3.369, 2.103], [3.225, 5.234, 5.897], [2.295, 7.953, 1.085], [5.717, 4.306, 0.078], [10.244, 4.466, 8.82], [7.159, 0.733, 8.946], [0.829, 9.164, 6.898], [10.997, 3.316, 6.029], [6.692, 4.954, 3.616], [3.021, 10.49, 6.614], [2.405, 4.202, 3.744], [10.028, 7.945, 8.634], [5.317, 9.086, 7.695], [7.855, 5.468, 9.917], [1.756, 1.959, 2.706], [8.426, 4.548, 1.145], [6.311, 3.636, 8.76], [4.102, 6.482, 3.441], [6.372, 7.167, 9.213], [8.782, 10.206, 2.582], [10.457, 7.964, 2.055], [7.616, 2.529, 2.304], [0.04, 1.631, 9.911], [6.371, 6.202, 1.517], [9.108, 1.829, 7.518], [9.167, 5.876, 6.588], [9.578, 8.742, 4.633], [7.916, 10.164, 6.381], [4.562, 5.637, 8.146], [10.843, 3.954, 0.667], [0.891, 10.759, 4.16], [3.688, 10.334, 1.36], [9.32, 5.984, 3.858], [6.591, 10.569, 4.083], [7.685, 9.369, 9.022], [2.669, 1.696, 11.18], [0.394, 6.12, 5.298], [9.271, 0.711, 4.752], [1.148, 10.623, 1.125], [1.738, 10.501, 9.628], [7.05, 7.274, 4.617], [10.365, 3.356, 3.13], [8.951, 2.689, 10.762], [1.398, 5.808, 10.663], [2.726, 7.487, 8.628], [7.961, 8.417, 0.271], [10.334, 10.702, 8.677], [1.501, 5.071, 7.963], [3.783, 0.959, 8.951], [2.971, 1.731, 5.251], [8.233, 3.577, 5.31]], "Ta": [[9.448, 2.321, 5.798], [2.614, 5.63, 9.327], [1.799, 1.116, 9.593], [4.922, 10.502, 2.842], [3.912, 3.132, 0.303], [6.663, 4.257, 1.877], [3.683, 2.69, 3.764], [9.565, 4.613, 10.502], [10.603, 7.375, 3.801], [0.71, 0.421, 2.571], [3.409, 0.999, 6.934], [2.141, 9.347, 5.287], [8.381, 10.29, 4.477], [7.945, 5.614, 5.194], [5.847, 6.974, 3.135], [4.74, 4.481, 6.517], [6.741, 10.345, 7.776], [4.509, 7.961, 9.033], [2.491, 9.517, 0.186], [9.367, 2.771, 1.663], [7.9, 10.16, 0.944], [5.869, 5.279, 9.687], [0.144, 9.218, 8.648], [5.569, 1.865, 8.895]]}}, "structure_relaxed_by_dft": {"cubic_cell_side_angstrom": 11.226, "positions_angstrom": {"Hf": [[0.921, 4.004, 2.332], [10.998, 5.083, 6.909], [0.435, 7.1, 0.68], [2.334, 6.299, 4.405], [8.365, 7.546, 9.76], [9.368, 1.094, 9.435]], "O": [[3.624, 9.889, 4.071], [10.265, 1.055, 1.892], [6.274, 10.934, 1.286], [4.08, 9.22, 10.235], [2.465, 4.013, 1.069], [4.962, 3.426, 4.838], [0.787, 5.99, 2.571], [0.672, 8.556, 10.498], [5.412, 0.54, 7.186], [3.013, 7.777, 5.67], [3.544, 3.942, 9.833], [5.744, 8.699, 2.482], [1.207, 8.126, 4.0], [5.316, 1.893, 10.714], [6.37, 5.369, 6.317], [8.841, 11.17, 11.005], [9.943, 6.458, 10.883], [1.732, 1.572, 7.733], [4.31, 6.416, 10.365], [4.457, 1.096, 3.075], [4.375, 2.809, 7.391], [4.789, 3.399, 2.107], [3.223, 5.227, 5.89], [2.297, 7.916, 1.091], [5.69, 4.294, 0.067], [10.227, 4.448, 8.793], [7.153, 0.716, 8.928], [0.845, 9.143, 6.871], [10.989, 3.32, 6.012], [6.687, 4.99, 3.609], [3.014, 10.474, 6.622], [2.397, 4.215, 3.751], [10.038, 7.914, 8.618], [5.3, 9.052, 7.661], [7.851, 5.445, 9.881], [1.727, 1.962, 2.721], [8.399, 4.527, 1.124], [6.294, 3.631, 8.737], [4.103, 6.507, 3.431], [6.358, 7.159, 9.198], [8.751, 10.15, 2.566], [10.441, 7.975, 2.043], [7.578, 2.536, 2.32], [0.037, 1.627, 9.912], [6.35, 6.195, 1.484], [9.092, 1.828, 7.486], [9.149, 5.921, 6.6], [9.587, 8.732, 4.629], [7.89, 10.124, 6.354], [4.538, 5.618, 8.145], [10.821, 3.932, 0.691], [0.892, 10.73, 4.157], [3.693, 10.283, 1.369], [9.306, 5.973, 3.853], [6.582, 10.61, 4.065], [7.679, 9.339, 9.006], [2.675, 1.651, 11.205], [0.399, 6.115, 5.285], [9.28, 0.71, 4.722], [1.154, 10.609, 1.119], [1.737, 10.477, 9.608], [7.047, 7.31, 4.613], [10.325, 3.32, 3.15], [8.939, 2.668, 10.74], [1.371, 5.767, 10.654], [2.677, 7.469, 8.628], [7.943, 8.365, 0.265], [10.326, 10.671, 8.661], [1.491, 5.057, 7.931], [3.779, 0.957, 8.953], [2.96, 1.74, 5.237], [8.2, 3.608, 5.318]], "Ta": [[9.43, 2.339, 5.762], [2.592, 5.602, 9.314], [1.801, 1.115, 9.599], [4.948, 10.504, 2.829], [3.901, 3.113, 0.304], [6.632, 4.262, 1.875], [3.662, 2.698, 3.75], [9.558, 4.593, 10.49], [10.605, 7.365, 3.793], [0.687, 0.413, 2.57], [3.391, 1.014, 6.927], [2.156, 9.347, 5.272], [8.38, 10.277, 4.462], [7.935, 5.648, 5.203], [5.854, 6.979, 3.115], [4.741, 4.473, 6.5], [6.727, 10.311, 7.757], [4.484, 7.934, 8.998], [2.488, 9.488, 0.188], [9.328, 2.745, 1.66], [7.871, 10.118, 0.925], [5.873, 5.278, 9.664], [0.176, 9.192, 8.627], [5.56, 1.849, 8.884]]}}, "run_times": ["melt and quench on the learned potential PET-MAD-S 1.6 (with VASP's single points, to correct its pressure), 6 runs (102 atoms): 7,926 to 8,830 s each on 4 vCPUs (AMD EPYC).", "r²SCAN+rVV10 relaxation in VASP, 6 runs (102 atoms): 422 to 2,785 s each on 16 vCPUs (AMD EPYC, Intel Xeon).", "r²SCAN response to a field in VASP, 4 runs (102 atoms): 1,777 to 3,936 s each on 16 vCPUs (AMD EPYC, Intel Xeon).", "r²SCAN+rVV10 force constants in VASP, 4 runs (102 atoms): 563 to 966 s each on 16 vCPUs (AMD EPYC).", "r²SCAN+rVV10 elastic constants in VASP, 6 runs (102 atoms): 914 to 1,837 s each on 16 vCPUs (AMD EPYC).", "HSE06 levels in VASP, 4 runs (102 atoms): 333 to 420 s each on 16 vCPUs (AMD EPYC).", "r²SCAN optical spectrum in VASP, 4 runs (102 atoms): 875 to 1,148 s each on 16 vCPUs (AMD EPYC)."]}